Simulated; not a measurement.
{"formula": "La2ThSe5", "space_group": "Pnma", "property": "orbital make-up of the electronic states", "method": {"name": "r²SCAN+rVV10, with Löwdin's projections of the states", "program": "our DFT code", "known_error": "In our tests on 61 crystals, our DFT code and VASP agreed within 0.05 eV on a centre and 1 point on a share nine times in ten, but another choice of orbitals often changes a share by 10 to 60% of itself, and typically moves a centre by 0.1 eV, or by 0.3 for an early metal's d and 0.7 for a metal's p."}, "notes": ["Our DFT code projects the states on free atoms' orbitals, made orthogonal by Löwdin's method, and our own script averages over energy, so counts and shares are approximate.", "A shell's centre is the mean energy of the middle 80% of its filled states, over all its element's atoms, and its marks are the means around their 10% and 90% points. Its count includes its share of the bonds, so a formally empty shell has one too.", "The shares of the highest filled and the lowest empty state are means over any states that are degenerate with them. Those within 0.3 eV can differ, since a flatter band nearby can outweigh that state.", "In reality the 5f states of Th are much changed by spin–orbit coupling and by correlation, which are left out, so their figures are only a rough guide.", "The rest of the states lies in shells that aren't named, such as most elements' outer s, or in no orbital, as between the atoms. Most metals' empty p shells aren't projected on, so their neighbours' counts and shares take in part of that weight.", "The d shells of La and Th are wide enough to take in part of the neighbours' states, so their weight in the filled states can be too high.", "The f shell of La is empty in the free atom, so its count is mixed in from other states, and its weight in the filled states depends much on the projection.", "The f shell of Th is empty in the free atom, so its count is mixed in from other states, and its weight in the filled states depends much on the projection.", "These states are calculated without spin–orbit coupling, which would split Se 4p, Th 5f and Th 6d.", "The remaining notes are on the crystal's structure and ground state.", "The gap in r²SCAN+rVV10 is typically 20 to 30% too narrow, by our tests.", "With spin–orbit coupling a gap in r²SCAN+rVV10 is usually too narrow, so it needn't be nearer the real one than the gap without."], "caution": "The crystal's structure or ground state is in some doubt; see the notes after the results.", "values": {"filled_shells": {"La 5d": {"electrons_per_atom": 1.8, "centre_eV": null, "lower_mark_eV": null, "upper_mark_eV": -1.2}, "La 4f": {"electrons_per_atom": 0.2, "centre_eV": -1.54, "lower_mark_eV": -3.2, "upper_mark_eV": -0.6}, "Th 6d": {"electrons_per_atom": 2.3, "centre_eV": null, "lower_mark_eV": null, "upper_mark_eV": -1.1}, "Th 5f": {"electrons_per_atom": 0.6, "centre_eV": -1.43, "lower_mark_eV": -3.5, "upper_mark_eV": -0.4}, "Se 4p": {"electrons_per_atom": 4.6, "centre_eV": -2.14, "lower_mark_eV": -3.7, "upper_mark_eV": -0.7}}, "shares_within_0.3_eV_of_the_valence_band_top_percent": {"Se 4p": 84, "Th 5f": 6, "La 5d": 3, "Th 6d": 2, "La 4f": 2, "the rest": 3}, "shares_within_0.3_eV_of_the_conduction_band_bottom_percent": {"La 5d": 63, "La 4f": 13, "Se 4p": 7, "Th 5f": 5, "Th 6d": 5, "the rest": 7}, "shares_of_the_highest_filled_state_percent": {"Se 4p": 88, "Th 5f": 5, "La 5d": 2, "La 4f": 1, "Th 6d": 1, "the rest": 2}, "shares_of_the_lowest_empty_state_percent": {"La 5d": 69, "La 4f": 9, "Se 4p": 6, "Th 5f": 5, "Th 6d": 4, "the rest": 7}}, "structure": {"cell": {"a": 12.591, "b": 8.671, "c": 7.945}, "sites": [["La", "8d", 0.1772, 0.0003, 0.0257], ["Th", "4c", 0.009, 0.25, 0.5758], ["Se", "4c", 0.0014, 0.25, 0.9586], ["Se", "4c", 0.1872, 0.25, 0.3319], ["Se", "4c", 0.2832, 0.25, 0.8049], ["Se", "8d", 0.0962, 0.5436, 0.6664]], "relaxed_in": "r²SCAN+rVV10", "starting_structure": "a calculated one from the Materials Project"}, "ground_state": {"method": "r²SCAN+rVV10", "program": "our DFT code", "energy_above_hull_meV_per_atom": 0, "magnetic_order": "none"}, "notes_on_the_results": {"notes": ["Part of La 5d lies far down, among the s bands, which pull its lower mark down to −10.9 eV, and can pull its centre too, which comes out at −3.22 eV, so neither is given as a value.", "Part of Th 6d lies far down, among the s bands, which pull its lower mark down to −12.0 eV, and can pull its centre too, which comes out at −3.58 eV, so neither is given as a value.", "Energies are from the valence-band top, and states are counted down to −12 eV, or −17 for La 5d, Th 6d and Se 4p. A shell may have gaps between its marks, so its centre is a mean and needn't be a level. Weight in a distant band can pull a mark far out, and the centre too.", "r²SCAN puts the empty f levels of La and Th too low, so their share of the lowest empty states can be too high.", "The remaining notes are on the crystal's structure and ground state.", "The ground state's band edges weren't searched for again with spin–orbit coupling, so its gap with that may be too wide."]}, "run_times": {"this_property": ["Our DFT code, r²SCAN+rVV10 single point with density of states (32 atoms, 36 k-points, 245-point k-mesh for the density of states): 2.6 min on 16 vCPUs (AMD EPYC)."]}}